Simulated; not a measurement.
{"formula": "C11H14N2OS", "space_group": "P-1", "property": "Bader charges", "method": {"name": "r²SCAN+rVV10, with Bader's analysis of the density", "program": "our DFT code", "known_error": "In our tests on over 100 crystals, our DFT code's and VASP's mean charges of an element differed by 0.01 e in the median, and by about 0.3 e at most, in perchlorates, where our DFT code's match a calculation with all the electrons."}, "notes": ["Sites are numbered by element in the order of the structure's list, and are given only where an element's atoms differ by 0.05 e or more.", "A Bader charge is not an oxidation state: in a salt it's usually smaller, and in an alloy it also counts how the atoms share the space.", "Our own script averages the atoms' charges, and gives any maximum of the density on a bond between two like atoms of a non-metal or metalloid to those atoms.", "The remaining notes are on the crystal's structure and ground state.", "In a crystal of molecules, the gap in r²SCAN+rVV10 was typically 35 to 45% narrower than by G₀W₀ in our tests."], "structure": {"cell": {"a": 4.78, "b": 9.704, "c": 12.486, "alpha": 67.53, "beta": 89.28, "gamma": 85.5}, "sites": [["C", "2i", 0.0093, 0.2881, 0.4283], ["C", "2i", 0.1078, 0.7432, 0.6701], ["C", "2i", 0.1348, 0.0752, 0.8486], ["C", "2i", 0.268, 0.6735, 0.9622], ["C", "2i", 0.3021, 0.5885, 0.1797], ["C", "2i", 0.3308, 0.1919, 0.8385], ["C", "2i", 0.3763, 0.1844, 0.5833], ["C", "2i", 0.3816, 0.6841, 0.0701], ["C", "2i", 0.4133, 0.2906, 0.7303], ["C", "2i", 0.4046, 0.6007, 0.279], ["C", "2i", 0.4366, 0.2072, 0.9367], ["H", "2i", 0.0769, 0.8748, 0.1815], ["H", "2i", 0.0583, 0.2392, 0.2745], ["H", "2i", 0.1268, -0.0033, 0.938], ["H", "2i", 0.0549, 0.7279, 0.9423], ["H", "2i", 0.149, 0.3686, 0.5808], ["H", "2i", 0.2174, 0.8459, 0.6361], ["H", "2i", 0.1564, 0.5052, 0.1868], ["H", "2i", 0.2556, 0.6502, 0.7201], ["H", "2i", 0.2026, 0.0122, 0.7955], ["H", "2i", 0.257, 0.5573, 0.972], ["H", "2i", 0.3037, 0.1111, 0.4545], ["H", "2i", 0.345, 0.5273, 0.3645], ["H", "2i", 0.3967, 0.7288, 0.8875], ["H", "2i", 0.3755, 0.1308, 0.0215], ["O", "2i", 0.09, 0.6109, 0.5432], ["N", "2i", 0.2388, 0.1939, 0.4838], ["N", "2i", 0.2987, 0.2866, 0.6267], ["S", "2i", 0.3684, 0.9538, 0.3582]], "relaxed_in": "r²SCAN+rVV10", "starting_structure": "a measured one from the Crystallography Open Database"}, "values": {"mean_charges_e": {"C": 0.22, "H": 0.11, "O": -1.23, "N": -1.33, "S": -0.05}, "charges_of_unlike_sites_e": {"C1": 1.49, "C2": -0.06, "C3": -0.03, "C4": -0.02, "C5": -0.04, "C6": 0.01, "C7": 0.8, "C8": -0.01, "C9": 0.35, "C10": -0.02, "C11": -0.05, "H1": 0.06, "H2": 0.04, "H3": 0.02, "H4": 0.03, "H5": 0.52, "H6": 0.08, "H7": 0.03, "H8": 0.07, "H9": 0.04, "H10": 0.02, "H11": 0.48, "H12": 0.08, "H13": 0.02, "H14": 0.04}, "mean_basin_volumes_Å3": {"C": 9.5, "H": 6.2, "O": 16.5, "N": 13.4, "S": 30.2}}, "ground_state": {"method": "r²SCAN+rVV10", "program": "our DFT code", "energy_above_hull_meV_per_atom": 132, "magnetic_order": "none"}, "notes_on_the_results": {"notes": ["The remaining notes are on the crystal's structure and ground state.", "Its volume ends 9% smaller than in the measured structure from which it began. The calculation leaves out thermal and zero-point expansion."]}, "run_times": {"this_property": ["Our DFT code, r²SCAN+rVV10 single point with Bader charges (58 atoms, 84 k-points): 46 s on 16 vCPUs (Intel Xeon)."]}}